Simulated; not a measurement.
{"formula": "Al2CO", "space_group": "I-42d", "property": "lattice thermal conductivity", "of": {"temperature_K": 600}, "method": {"name": "the phonons' Boltzmann equation with three-phonon, four-phonon and isotope scattering, and wave-like tunnelling between branches, on forces from r²SCAN", "program": "The DFT code, phono3py 4.13 and FourPhonon 1.3, with our own scripts for the force constants", "known_error": "In our test of r²SCAN near 300 K on 44 crystals that are bonded in three dimensions, it lay typically 13% above single crystals' measured values and 50% above polycrystals', and one in ten was off by a factor of 2."}, "notes": ["The conductivity is a mean over directions, for the perfect lattice as it is at 0 K, whether or not that survives to this temperature.", "The force constants were fitted to the forces in 140 randomly displaced supercells, with Born charges found by perturbation theory with r²SCAN.", "The strongest bonds set the cubic forces' share, which says little of a loosely held atom.", "The carriers' medians are weighted by the heat that each mode carries, and that of the free path needn't be the product of the other two. These medians follow whichever modes still carry the heat, so more scattering can raise them.", "Branches are counted from the lowest at each wavevector.", "The phonons' mesh has 1,210 wavevectors, and a listed mode's share of the heat is that of all its equivalent wavevectors together. The modes nearest Γ also stand for the longer waves that the mesh misses, so their shares, and those of the lowest frequencies, depend on the mesh.", "Tunnelling between branches is in the conductivity, and is left out of the shares of the heat and of the medians.", "The crystal is taken as perfectly ordered, and any mixing of its elements on one kind of site, as in a solid solution, would usually lower the conductivity, and greatly if their masses differ widely.", "Wavevectors q are in the reciprocal axes of the conventional cell.", "The remaining notes are on the crystal's structure and ground state.", "The gap in r²SCAN is typically 20 to 30% too narrow, by our tests."], "values": {"conductivity_W_per_m_K": 18, "conductivity_by_axis_W_per_m_K": {"a": 17, "b": 17, "c": 20}, "isotopically_pure_conductivity_W_per_m_K": 18, "conductivity_in_100_nm_grains_W_per_m_K": 14, "conductivity_by_axis_within_one_100_nm_grain_W_per_m_K": {"a": 14, "b": 14, "c": 16}, "frequency_below_which_heat_is_carried_in_100_nm_grains_cm-1": {"50%": 194, "90%": 358}, "percent_of_heat_by_the_lowest_three_branches_in_100_nm_grains": 62, "lattice_thermal_diffusivity_mm2_per_s": 5.5, "isochoric_heat_capacity_MJ_per_m3_K": 3.28, "heat_carriers": {"median_free_path_nm": 15, "median_speed_km_per_s": 5.4, "median_lifetime_ps": 2.6, "percent_of_heat_capacity_that_carries_half_the_heat": 3.6}, "frequency_below_which_heat_is_carried_cm-1": {"50%": 172, "90%": 348}, "percent_of_heat_by_frequency_cm-1": {"0 to 50": 6, "50 to 100": 18, "100 to 150": 19, "150 to 200": 17, "200 to 250": 10, "250 to 300": 12, "300 to 350": 9, "350 to 400": 5, "over 400": 4}, "percent_of_heat_by_branch": {"1": 32, "2": 19, "3": 18, "4": 3, "5": 4, "6": 4, "7 to 24": 21}, "modes_that_carry_the_most_heat": [{"branch": 3, "at": "q = (1/11, 0, 0)", "equivalent_wavevectors": 4, "frequency_cm-1": 58, "speed_km_per_s": 8.4, "lifetime_ps": 25, "percent_of_heat": 2.8}, {"branch": 3, "at": "q = (1/11, 0, 1/5)", "equivalent_wavevectors": 8, "frequency_cm-1": 102, "speed_km_per_s": 10.0, "lifetime_ps": 6.7, "percent_of_heat": 1.9}, {"branch": 1, "at": "q = (1/11, 0, 1/5)", "equivalent_wavevectors": 8, "frequency_cm-1": 45, "speed_km_per_s": 4.6, "lifetime_ps": 30, "percent_of_heat": 1.8}, {"branch": 3, "at": "q = (0, 0, 1/5)", "equivalent_wavevectors": 2, "frequency_cm-1": 70, "speed_km_per_s": 9.6, "lifetime_ps": 20, "percent_of_heat": 1.6}, {"branch": 2, "at": "q = (1/11, 0, 0)", "equivalent_wavevectors": 4, "frequency_cm-1": 46, "speed_km_per_s": 6.7, "lifetime_ps": 21, "percent_of_heat": 1.5}, {"branch": 1, "at": "q = (2/11, 1/11, 0)", "equivalent_wavevectors": 8, "frequency_cm-1": 65, "speed_km_per_s": 7.8, "lifetime_ps": 11, "percent_of_heat": 1.5}, {"branch": 2, "at": "q = (1/11, 1/11, 1/5)", "equivalent_wavevectors": 8, "frequency_cm-1": 66, "speed_km_per_s": 5.3, "lifetime_ps": 19, "percent_of_heat": 1.3}, {"branch": 1, "at": "q = (1/11, 1/11, 1/5)", "equivalent_wavevectors": 8, "frequency_cm-1": 54, "speed_km_per_s": 5.7, "lifetime_ps": 14, "percent_of_heat": 1.2}], "heat_capacity_weighted_anharmonic_linewidth_percent_of_frequency": 1.6, "cubic_forces_at_classical_thermal_displacements_percent_of_harmonic": 18, "four_phonon_percent_of_heat_carrying_phonons_scattering": 11, "tunnelling_percent_of_conductivity": 5}, "structure": {"cell": {"a": 4.413, "c": 9.179}, "sites": [["Al", "8d", 0.2392, 0.25, 0.125], ["C", "4a", 0, 0, 0], ["O", "4b", 0, 0, 0.5]], "relaxed_in": "r²SCAN", "starting_structure": "a calculated one from the Alexandria database"}, "ground_state": {"method": "r²SCAN", "program": "dft", "energy_above_hull_meV_per_atom": 102, "magnetic_order": "none"}, "notes_on_the_results": {"notes": ["The conductivity would be 16% higher without four-phonon scattering, and 1% lower in the relaxation-time approximation.", "Our own correction for the longest sound waves, which phono3py's mesh samples poorly, gives 7% of the conductivity.", "The grains' walls are taken to scatter every phonon. The conductivity in grains includes 0.96 W/(m K) of tunnelling, which was calculated again with the walls' scattering added to the modes' widths. The values by axis within one grain include tunnelling.", "Tunnelling isn't calculated again for the mean values without four-phonon scattering and with one isotope of each element, but is held at 0.96 W/(m K).", "By the fitted force constants, the lowest optical mode at Γ is 278 cm⁻¹, with 95% of its kinetic energy on Al; and the lowest mode of the waves that double the cell, at q = (1/2, 0, 1/2), is 181 cm⁻¹, with 70% of its kinetic energy on Al and 22% on C. A mode can be low because its atoms are heavy, so these shares needn't show which atom is held most loosely.", "A separate calculation of its harmonic spectrum, by frozen waves, found no imaginary mode at its own wavevectors.", "The remaining notes are on the crystal's structure and ground state.", "Another structure of this formula, one from the Materials Project in space group Pna2_1, lies 20 meV per atom below the crystal."]}, "run_times": {"this_property": ["Drawing of randomly displaced supercells: 1 s on 4 vCPUs (AMD EPYC).", "r²SCAN single point, 142 runs: from 4 s (24 atoms, 12 k-points) to 24 s (40 atoms, 12 k-points) on 4 vCPUs, summing to 35 min.", "r²SCAN single point, 2 runs (40 atoms, 16 k-points): 8 to 9 s each on 16 vCPUs (Intel Xeon).", "r²SCAN DFPT permittivity and Born charges with their ground state (8 atoms, 144 k-points, further k-points of its own for the field's response): 20 s on 4 vCPUs (Intel Xeon).", "phono3py and FourPhonon, phonon Boltzmann transport with three-phonon scattering and randomly sampled four-phonon processes, after a fit of force constants to given forces (8 atoms, 1,210 three-phonon q-points): 2.5 min on 16 vCPUs (AMD EPYC).", "Together these used 3.1 vCPU-hours."]}}